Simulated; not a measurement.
{"formula": "BaAg2SnSeS3", "space_group": "P1", "property": "point defect", "of": {"defect": "Ag vacancy", "site": ["Ag", "1a", 0, 0, 0]}, "method": {"name": "HSE06 supercell at one k-point, with the atoms held where r²SCAN+rVV10 left them after a search in PBEsol, and corrected for its size", "program": "VASP 6.6.1, with our DFT code for the band gap and the permittivities, and pydefect 0.10.1 for the correction"}, "notes": ["A shallow level's depth isn't the hybrid's own, since the model takes its mass and permittivity from the study in r²SCAN.", "The remaining notes are on the crystal's structure and ground state.", "r²SCAN+rVV10 puts Cu's and Ag's filled d levels too high, so such a compound's gap is typically 0.6 to 1.1 eV too narrow, and can close."], "caution": "Some of these results are doubtful; see the notes after them.", "structure": {"cell": {"a": 6.4, "b": 6.44, "c": 6.487, "alpha": 115.2, "beta": 111.86, "gamma": 101.19}, "sites": [["Ag", "1a", 0, 0, 0], ["Ag", "1a", 0.3861, 0.356, 1.0005], ["Ba", "1a", 0.7019, 0.1931, 0.512], ["Sn", "1a", 0.1956, 0.6853, 0.4907], ["Se", "1a", 0.2312, 0.7214, 0.9069], ["S", "1a", 0.1741, 0.0612, 0.5101], ["S", "1a", 0.5612, 0.6531, 0.4849], ["S", "1a", 0.8306, 0.3162, 0.105]], "relaxed_in": "r²SCAN+rVV10", "starting_structure": "a calculated one from the Open Quantum Materials Database"}, "values": {"host_band_gap_eV": 1.21, "stable_charges": [0, -1], "transition_levels": [{"charges": "0/-1", "above_valence_band_eV": 0.04, "below_conduction_band_eV": 1.17, "kind": "shallow acceptor"}]}, "ground_state": {"method": "r²SCAN+rVV10", "program": "our DFT code", "energy_above_hull_meV_per_atom": 4, "magnetic_order": "none"}, "notes_on_the_results": {"notes": ["Charges from +1 to −1 were calculated, in a supercell of 48 atoms whose images lie 10.9 Å apart. There, at one mean-value k-point, away from Γ, VASP relaxed nine defect structures with PBEsol, and then, with r²SCAN+rVV10, the best at each charge that the defect held. A relaxation stops, often at its first step in the second functional, once it is predicted to gain under 4 meV more in the first or 8 meV in the second, and that gain is counted. One that runs out of steps may have up to 50 meV left. The size correction (after Kumagai and Oba) uses a static permittivity of 10.1 to 14.6 by axis. Of two sites it is on the one that is lowest at a charge of −1, by 0.01 eV in PBEsol. Its other charges were started only there, and on another site its levels may differ.", "VASP then ran HSE06 on two of the defect's structures and on the perfect cell, with the atoms held. Those are the states that were stable in r²SCAN or might become so, and the hybrid hasn't tested any other charge. The valence-band top is the perfect cell's highest level, moved by r²SCAN's step from its k-point to the true top, and the gap of 1.2 eV is HSE06's by our DFT code. These values leave out spin–orbit coupling, which hardly changes the ground state's gap.", "As the Fermi level rises through the gap, the defect's charge goes from 0 to −1. (0/−1) is shallow: no deeper state of its hole was found, and a hydrogen-like model with a calculated band mass of 0.44 free-electron masses binds it by roughly 0.042 eV. No positive state was found to be stable in the gap.", "Counting from the valence-band top, the study from r²SCAN+rVV10's energies, in the same gap, has (0/−1) shallow, about 0.042 eV from the valence-band top by a hydrogen-like model.", "At a charge of −1, its 3 nearest S (at first 2.45 to 2.88 Å away) move by under 0.05 Å on average, and its nearest Se (at first 2.56 Å away) moves about 0.1 Å inwards.", "In HSE06 some of the charge is in a band at a charge of 0, so that state is left out.", "These further numbers aren't settled. A state at a charge of 0 isn't counted, since some of the charge is in a band. If it is counted, then by HSE06's own states, at 0 and −1, (0/−1) lies 0.52 eV inside the valence band. The energy of so spread a hole depends on the cell. At its one k-point, the perfect crystal's highest filled level lies 0.78 eV below the valence-band top, and the hole gains up to 0.11 eV by exchange with itself."], "on_the_method": {"known_error": "This sort of defect wasn't checked systematically, but donors' levels deeper than 0.1 eV were 0.3 eV from measured ones on average, and anion vacancies' 0.5 eV."}}, "run_times": {"this_property": ["Our DFT code, r²SCAN single point (8 atoms, 4×4×4 k-mesh): 13 s on 4 vCPUs (AMD EPYC).", "Our DFT code, r²SCAN single point (8 atoms, 6×6×6 k-mesh): 13 s on 16 vCPUs (AMD EPYC).", "Our DFT code, r²SCAN single point with band energies (8 atoms, 5×5×5 k-mesh, bands at 373 k-points): 24 s on 16 vCPUs (AMD EPYC).", "Our DFT code, r²SCAN single point with band energies, 2 runs (8 atoms, 5×5×5 k-mesh): 21 s (bands at 15 k-points) and 25 s (bands at 30 k-points) on 4 vCPUs (AMD EPYC).", "Our DFT code, HSE06 single point with band energies (8 atoms, 100 k-points, bands at 2 k-points): 5.1 min on 16 vCPUs (AMD EPYC).", "Our DFT code, r²SCAN single point with band energies (8 atoms, 5×5×5 k-mesh, bands at 4 k-points): 26 s on 4 vCPUs (AMD EPYC).", "Our DFT code, r²SCAN DFPT Γ-point phonons, permittivity and Born charges with their ground state (8 atoms, 5×5×5 k-mesh, further k-points of its own for the field's response): 73 s on 16 vCPUs (AMD EPYC).", "pydefect, finite-size charge corrections, 13 runs: 2 to 3 s each on 4 vCPUs (AMD EPYC), summing to 32 s.", "Its runs, timed or not, include those on the perfect crystal, and the semilocal search for the defect's structures."]}}